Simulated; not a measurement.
{"formula": "LiMo3O4(PO4)3", "space_group": "P-1", "property": "effective masses", "method": {"name": "r²SCAN+U without spin–orbit coupling or phonons, as the bare bands' conductivity masses, averaged over each edge's carriers at 300 K", "program": "The DFT code and BoltzTraP2 26.3.1"}, "notes": ["A carrier's mass is the harmonic mean over directions.", "The distance to the next band is the least at one k-point, among the states within 0.1 eV of the edge.", "A density-of-states mass is that of one band with both spins which would hold as many carriers.", "The moments are held in their order, which a real crystal may have lost at 300 K. Another order, even of nearly the same energy, can halve or double a heavy mass.", "Values are capped at 50 mₑ. A heavier mass is only rough, and the interpolation's noise can make it far too light.", "These masses can depend strongly on the U, and with the same U two codes differed by a quarter in one of our tests. Real carriers in such a crystal may hop as small polarons, which are left out.", "Coordinates of k are in the reciprocal axes of the conventional cell.", "The remaining notes are on the crystal's structure and ground state.", "The gap in r²SCAN+U may be too narrow, but a U on Mo or W can also open a gap in a crystal that is really a metal.", "r²SCAN+U can choose the wrong magnetic order, or give one to a crystal that really has none.", "A U can give moments to a compound with one d electron that really has none, as it does the metal SrVO₃, and VO₂, whose ions really pair."], "caution": "Some of these results are doubtful; see the notes after them.", "structure": {"cell": {"a": 6.382, "b": 7.738, "c": 12.541, "alpha": 79.67, "beta": 77.46, "gamma": 81.34}, "sites": [["Li", "2i", 0.0844, 0.3423, 0.3224], ["Mo", "2i", 0.0923, 0.2597, 0.8376], ["Mo", "2i", 0.2949, 0.7899, 0.4702], ["Mo", "2i", 0.4627, 0.8068, 0.8463], ["P", "2i", 0.0587, 0.1539, 0.1112], ["P", "2i", 0.1901, 0.161, 0.5704], ["P", "2i", 0.446, 0.5131, 0.6871], ["O", "2i", 0.0264, 0.2453, 0.4956], ["O", "2i", 0.0682, 0.9558, 0.1107], ["O", "2i", 0.0968, 0.5671, 0.1721], ["O", "2i", 0.1133, 0.2145, 0.6845], ["O", "2i", 0.1245, 0.2512, 0.9945], ["O", "2i", 0.1661, 0.7676, 0.8328], ["O", "2i", 0.2141, 0.9593, 0.5851], ["O", "2i", 0.2168, 0.1881, 0.1816], ["O", "2i", 0.2676, 0.6005, 0.6245], ["O", "2i", 0.3034, 0.9574, 0.3656], ["O", "2i", 0.3525, 0.3893, 0.7909], ["O", "2i", 0.3628, 0.5845, 0.3843], ["O", "2i", 0.3748, 0.0293, 0.8437], ["O", "2i", 0.4003, 0.2356, 0.512], ["O", "2i", 0.4357, 0.7163, 0.9788], ["O", "2i", 0.449, 0.3457, 0.2727]], "relaxed_in": "r²SCAN+U (U = 2.7 eV on Mo)", "starting_structure": "a measured one from the Crystallography Open Database"}, "values": {"electron_mass_mₑ": 8.3, "electron_masses_by_direction_mₑ": {"at 5° from a": 3.2, "at 7° from the normal to the ac plane": 21, "at 4° from the normal to the ab plane": "over 50"}, "electron_density_of_states_mass_mₑ": 7.6, "effective_density_of_conduction_states_at_300_K_per_cm3": 5.2e+20, "conduction_bottom_at": "zone-boundary point k = (0.5, 0, 0.5)", "distance_to_the_next_conduction_band_of_its_spin_eV": 0.0, "distance_to_the_conduction_bottom_of_the_other_spin_eV": 0.01, "hole_mass_mₑ": 5.9, "hole_masses_by_direction_mₑ": {"along a": 2.0, "at 8° from b": "over 50", "at 2° from the normal to the ab plane": "over 50"}, "hole_density_of_states_mass_mₑ": 5.2, "effective_density_of_valence_states_at_300_K_per_cm3": 3e+20, "valence_top_at": "zone-boundary point k = (0, 0.5, 0)", "distance_to_the_next_valence_band_of_its_spin_eV": 0.16, "distance_to_the_valence_top_of_the_other_spin_eV": 0.11}, "ground_state": {"method": "r²SCAN+U", "program": "dft", "energy_above_hull_meV_per_atom": 15, "magnetic_order": "ferrimagnetic"}, "notes_on_the_results": {"notes": ["Electrons, whose edge lies at the zone-boundary point k = (0.5, 0, 0.5): 3.24 mₑ at 5° from a, 20.9 at 7° from the normal to the ac plane and 170 at 4° from the normal to the ab plane, with a harmonic mean of 8.27. Their density-of-states mass, that of one band with both spins which would hold as many carriers as all their valleys do, is 7.56 mₑ. At the edge's own wavevector, the next band of its spin lies 0.03 eV higher. Among the states within 0.1 eV of the edge, that vertical distance falls to zero. The other spin's edge lies about 0.01 eV higher.", "Holes, whose edge lies at the zone-boundary point k = (0, 0.5, 0): 2.01 mₑ along a, 84 at 8° from b and 370 at 2° from the normal to the ab plane, with a harmonic mean of 5.86. Their density-of-states mass, that of one band with both spins which would hold as many carriers as all their valleys do, is 5.22 mₑ. At the edge's own wavevector, the next band of its spin lies 0.20 eV lower. Among the states within 0.1 eV of the edge, that vertical distance falls to about 0.16 eV. The other spin's edge lies about 0.11 eV lower.", "The remaining notes are on the crystal's structure and ground state.", "Its opposed Mo moments are equal, as in an antiferromagnet, and it counts as ferrimagnetic only because no symmetry relates their sites."], "on_the_method": {"known_error": "We have no test on magnets or on bands as narrow as its electrons' and holes', whose masses depend strongly on the functional and the U, and whose real carriers often hop as small polarons."}}, "run_times": {"this_property": ["r²SCAN+U single point with band energies, 5 runs (46 atoms, 90 k-points, spin-polarised): from 66 s (bands at 1 k-point) to 3.7 min (bands at 320 k-points) on 16 vCPUs (AMD EPYC), summing to 13 min.", "BoltzTraP2, band interpolation and Boltzmann transport (46 atoms, 9 bands, 319 irreducible k-points): 4 s on 4 vCPUs (AMD EPYC).", "Together these used 3.4 vCPU-hours."]}}